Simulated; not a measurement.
{"film": "amorphous In–Ga–Zn oxide (In:Ga:Zn = 1:2:1)", "defect": "one H in an oxygen vacancy", "method": "Plane-wave PAW DFT in VASP 6.6.1, with the potentials In_d, Ga_d_GW, Zn, O and H, at 450 eV, in a periodic amorphous cell of about 72 metal atoms, made self-consistent at the one k-point (¼, ¼, ¼). Each run begins with a rough one in PBEsol, which in a charged cell gives a BRMIX warning, as it starts from neutral atoms. Every run is a single point at a structure that r²SCAN relaxed in our DFT code, in a cell that a learned potential had quenched. A defect's structure is a minimum from a search about one site. It needn't be the lowest there, nor its charge the stable one. The cell has one defect for about 100 O, and a uniform background cancels any charge. Its O are matched to the perfect film's by the least movement, which also names any vacant site, and a distance from the defect is from the nearest of that site and its H. r²SCAN and LAK are meta-GGAs, and HSE06 is a screened hybrid. A shift is a core electron's binding energy, as XPS sees it, less its element's mean in the perfect cell. An initial-state shift has no hole, and is that of the depth of r²SCAN's 1s level, for the metals too. A shift with the hole comes from the cost in total energy of taking an electron from one atom's O 1s, In 3d, Ga 2p or Zn 2p shell and out of the cell, while the valence electrons relax, without spin, and the atoms and the other core electrons are held. That cost less the 1s level's depth is set against its mean over eight O, or two atoms of that metal, drawn at random from the perfect cell, and the difference is added to the initial-state shift. A defect's cell is aligned with the perfect one on the levels of the half of the atoms that lie furthest from the defect. The atoms described are any hydroxyl's O, the nearest metal to any H on metal and, where electrons are trapped, the nearby metal or pair of metals whose spheres gain most s electrons in r²SCAN. Beside an H, those must also match the metals that hold the electrons in our DFT code. If that leaves no O or no metal, the most changed one is added, which is that within 4 Å whose 1s level the defect moves most, up or down. In, Ga and Zn count as bonded to O within 2.65, 2.35 and 2.5 Å, and to H within 2.45, 2.2 and 2.25, and H to O within 1.3.", "film's_making": "The film is modelled by 8 cubic, periodic and stoichiometric cells of 171 atoms, with no surface and no hydrogen of their own. A learned potential cooled each from a melt, at 10 K/ps from 1,900 to 700 K, at no pressure. r²SCAN relaxed the cells to zero pressure, though a cube keeps a shear stress of about 1 GPa, and aged them: it put a vacancy (neutral, and +2) or a proton at each O, or a hydride beside each metal atom, relaxed, undid that and relaxed again, and kept any form that was over 0.04 eV lower with no O–O or metal–metal bond. A wider search can still find lower ones. A sputtered or ALD film isn't made so, and its structure may differ.", "known_errors": "An initial-state shift can have the wrong sign beside a defect: in our first 450 or so defects, r²SCAN's hole added 0.4 to 1.0 eV at a hydroxyl, and took 0.3 to 1.0 eV from a metal with trapped electrons, 0.2 ± 0.1 from a hydride's metal and 0.1 ± 0.2 from an O beside a vacancy. Beside a charged defect that was alone, with no free carriers, the shifts would be roughly 0.2 eV higher for each positive charge and lower for each negative one, which can be 100% of them, and that isn't added. The few drawn atoms leave the zero of the shifts with a hole unsure by about 0.04 eV, or 8% of a shift of 0.5 eV. In five defects' cells, a cutoff of 600 eV or four k-points moved r²SCAN's shifts by at most 0.01 eV, or 2% of their mean size. Between gases, such shifts were within about 5% of those of PySCF with all electrons, though each metal had only two or three gases. No larger cell was tried, and no second code has repeated a film.", "lab_check": "Against hydroxyls' measured O 1s shifts in eight crystalline hydroxides and oxyhydroxides, r²SCAN's were 14% (0.16 eV) off on average, mostly too small, which passes our bar of 25%. LAK's and HSE06's were 12% off. In amorphous InGaZnO₄, ZnGa₂O₄ and ZnAl₂O₄, seven separations of O 1s from a metal's line, less the same in that metal's own oxide, were 92% (0.23 eV) off in r²SCAN, which misses that bar, though the sources themselves scatter by 0.1 to 0.3 eV. The shifts of metal–metal bonds in GaSe and InSe had the right sign and were 33% too small, but are too few for a test. No shift at a vacancy or a hydride was checked.", "series": "XPS shifts: single H atoms in oxygen vacancies in amorphous In–Ga–Zn oxide (In:Ga:Zn = 1:2:1)", "cell": {"name": "cell 4, site 139", "atoms_with_no_defect": "In18 Ga36 Zn18 O99", "side_Å": 12.97, "film's_density_g/cm³": 5.66}, "charge": "+1", "hydrogen_is": "H on metal", "metals_about_the_vacant_site_in_the_perfect_film": "Ga3", "atoms_within_4_Å_of_the_defect_or_described_below,_by_their_numbers_in_this_cell,_xyz_in_Å": "the vacant site: -0.14 0.25 -0.05; H 170: 0.00 0.00 0.00; Ga 29: -0.66 -0.75 1.18; O 152: 0.59 0.71 -2.56; Ga 30: -1.22 0.38 -2.50; O 76: -2.35 1.34 -1.46; O 146: -1.30 -2.49 0.44; O 164: -2.54 -0.28 1.51; O 94: 0.15 3.04 -0.89; O 102: 0.36 -1.19 2.66; O 134: -0.94 1.20 2.70; Zn 57: -3.27 1.00 0.13; Ga 45: 1.81 2.89 -0.05; O 129: -1.38 -1.43 -2.69; Zn 71: 1.96 -0.60 -2.67; O 109: 3.05 1.58 0.52; Ga 42: 0.80 2.56 -2.57; O 108: 1.14 3.30 1.62; Ga 25: -0.34 2.95 2.70; In 10: -1.68 -3.15 -1.53; Zn 70: 0.31 0.36 3.97", "atoms": [{"line": "O 1s of atom 152", "is": "the most changed O within 4 Å", "neighbours_(and_how_many_O_each_metal_has)": "Ga at 1.84 Å (4 O), Ga at 1.86 Å (4 O), Zn at 1.90 Å (4 O)", "from_the_defect_Å": 2.65, "in_the_perfect_film": "Ga at 1.85 Å (5 O), Ga at 1.86 Å (4 O), Zn at 1.90 Å (4 O)", "moved_from_there_Å": 0.17, "initial-state_shift_in_r²SCAN_eV": 0.34, "of_which_the_change_from_the_perfect_film_eV": 0.49, "shift_with_the_hole_eV": {"r²SCAN": 0.55, "LAK": 0.54, "HSE06": 0.55}}, {"line": "Ga 2p of atom 29", "is": "the nearest metal to an H on metal", "neighbours": "O at 1.85, 1.96 and 1.99 Å; H at 1.55 Å; nearest metal Zn at 3.15 Å", "from_the_defect_Å": 1.55, "in_the_perfect_film": "O at 1.82, 1.83, 1.91 and 1.94 Å; nearest metal Zn at 3.16 Å", "moved_from_there_Å": 0.14, "initial-state_shift_in_r²SCAN_eV": 0.26, "of_which_the_change_from_the_perfect_film_eV": -0.05, "shift_with_the_hole_eV": {"r²SCAN": 0.19, "LAK": 0.21, "HSE06": 0.16}}], "other_atoms_within_4_Å": {"columns": "the atom (and its neighbours), its distance from the defect in Å, its initial-state shift in r²SCAN, and the change in that from the perfect film, in eV", "rows": ["Ga 30 (4 O, was 5 O) 2.68 -0.39 -0.09", "O 76 (GaZn2) 2.84 -0.46 0.09", "O 146 (In2GaZn) 2.84 0.30 -0.10", "O 164 (InGa2Zn) 2.91 0.60 -0.11", "O 94 (Ga3) 2.93 0.19 -0.07", "O 102 (Ga2Zn) 2.94 -0.10 -0.18", "O 134 (Ga2Zn) 3.02 -0.60 -0.05", "Zn 57 (4 O) 3.23 -0.18 -0.26", "Ga 45 (5 O, was 4 O) 3.28 0.38 0.14", "O 129 (InGa2) 3.34 0.21 0.19", "Zn 71 (4 O) 3.37 0.54 0.38", "O 109 (Ga2Zn) 3.47 0.82 0.33", "Ga 42 (4 O) 3.54 -0.07 0.20", "O 108 (InGa2) 3.70 -0.58 -0.38", "Ga 25 (5 O, was 4 O) 3.86 -0.49 -0.21", "In 10 (5 O, was 6 O) 3.88 0.08 0.16", "Zn 70 (4 O) 3.99 -0.32 0.12"]}, "initial-state_shifts_in_r²SCAN_of_the_cell's_98_O": {"mean_change_from_the_perfect_film_of_the_10_within_4_Å_eV": 0.02, "greatest_eV": {"here": 1.08, "at_the_same_sites_in_the_perfect_film": 0.71}, "number_over_+0.8_eV": {"here": 3, "at_the_same_sites_in_the_perfect_film": 0}}, "rough_addition_to_the_shifts_beside_the_defect_if_it_were_alone,_with_no_background_or_free_carriers,_as_a_point_charge_in_the_film's_calculated_static_permittivity_eV": 0.21, "mean_seconds_for_one_hole_on_16_vCPUs,_with_the_last_two_starting_from_r²SCAN's_orbitals": {"the start in PBEsol": 308, "r²SCAN": 480, "LAK": 509, "HSE06": 2284}, "run_times": ["r²SCAN ground state, with core levels and field gradients, in VASP, 2 runs (171 atoms): 653 to 1,137 s each on 16 vCPUs (AMD EPYC).", "single points with a core hole in r²SCAN, then LAK, then HSE06, in VASP, 2 runs (171 atoms): 2,983 to 4,184 s each on 16 vCPUs (AMD EPYC, Intel Xeon).", "LAK ground state, with core levels and field gradients, in VASP (171 atoms): 772 s on 16 vCPUs (Intel Xeon).", "HSE06 ground state, with core levels and field gradients, in VASP (171 atoms): 2,725 s on 16 vCPUs (AMD EPYC)."]}